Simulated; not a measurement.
{"formula": "K3Pd2O4", "space_group": "Cmcm", "property": "Bader charges", "method": {"name": "r²SCAN, with Bader's analysis of the density", "program": "our DFT code", "known_error": "In our tests on over 100 crystals, our DFT code's and VASP's mean charges of an element differed by 0.01 e in the median, and by about 0.3 e at most, in perchlorates, where our DFT code's match a calculation with all the electrons."}, "notes": ["A Bader charge is not an oxidation state: in a salt it's usually smaller, and in an alloy it also counts how the atoms share the space.", "Our own script averages the atoms' charges, and gives any maximum of the density on a bond between two like atoms of a non-metal or metalloid to those atoms.", "Electrons between the atoms, as in an electride, count as an atom's unless the density has a maximum there.", "The remaining notes are on the crystal's structure and ground state.", "Without a U, r²SCAN can turn an insulating oxide or halide with moments into a metal.", "r²SCAN can give a metal moments that are too large, or that the real one lacks, and can choose the wrong order."], "caution": "The crystal's structure or ground state is in some doubt; see the notes after the results.", "values": {"mean_charges_e": {"K": 0.83, "Pd": 0.84, "O": -1.04}, "mean_basin_volumes_Å3": {"K": 19.9, "Pd": 19.7, "O": 14.9}}, "structure": {"cell": {"a": 6.128, "b": 9.184, "c": 11.292}, "sites": [["K", "4c", 0, 0.2856, 0.25], ["K", "8f", 0, 0.3533, 0.5675], ["Pd", "4a", 0, 0, 0], ["Pd", "4c", 0, 0.9211, 0.25], ["O", "16h", 0.2121, 0.0848, 0.6145]], "relaxed_in": "r²SCAN", "starting_structure": "a calculated one from the Materials Project"}, "ground_state": {"method": "r²SCAN", "program": "our DFT code", "energy_above_hull_meV_per_atom": 0, "magnetic_order": "ferromagnetic", "kind_of_order_is_decided_in_this_method": false}, "notes_on_the_results": {"notes": ["The remaining notes are on the crystal's structure and ground state.", "The magnetic order is undecided, since the lowest states are too close to rank with confidence."]}, "run_times": {"this_property": ["Our DFT code, r²SCAN single point with Bader charges (18 atoms, 288 k-points, spin-polarised): 46 s on 16 vCPUs (AMD EPYC)."]}}